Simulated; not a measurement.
{"material": "La(001) on Ti₂N(111) (anti-rutile structure)", "family": "metal films on conducting carbides and nitrides", "design": {"metal": "La(001)", "substrate": "Ti2N(111)"}, "interface": "La(001) on Ti₂N(111) (anti-rutile structure)", "metal_structure": "fcc", "model": "A clean film on a clean face, at 0 K. It is strained to a common cell with at least six of its atoms to a layer, and never to a smaller one or a multiple of that, even where the two lattices match, so it usually meets the face at many different sites. The work of adhesion is the work to part them, or twice the metal's surface energy if that is less. The contact angle follows from it by the Young–Dupré equation.", "method": "r²SCAN+rVV10 with PAW at 450 eV, in the DFT code. The learned potential PET-MAD searched for the face's reconstruction and the film's placing, and DFT relaxed the lowest that it found, with the ceramic's lower half held and the film's outer layers rigid. There is no dipole correction. Each material's crystal and surface energy, and an insulator's band edges, were calculated once beforehand, and aren't among this design's timed runs.", "check_against_measurements": {"summary": "The work of adhesion was compared with published wetting, mostly read at second hand (Samsonov 1980, Xiao 1996, Nicholas 1998, Frage 2002, and others). Nearly all is of liquid drops, whose works were divided by 0.78, the median ratio of the liquids' measured tensions to the calculated surface energies. Only six pairs on these crystals were scored, too few for a verdict. Changes between Ag, Cu, Co and Ni on TiN were 0.89 J/m² off, against 1.68 for predicting none. The one change of substrate was 2.7 J/m² off, against a single doubtful angle for Co on ZrN, so the least change is supported only for a change of metal. On TiN and TiC, Ag, Cu, Co and Sn came out 0.5 to 1.2 J/m² too high. Pairs that reacted in the laboratory or were disputed were left out, though some are allowed here, such as Co on TiC. The angle was not scored, and the height is unchecked. Those six are all on the rock salt structure. Two that were found later, Cu on Mo₂C and Ag on Ti₂SnC, were missed by 0.1 and 0.2 J/m². The second was calculated to wet fully, so its value is just twice silver's surface energy. The other structures are unchecked, as are films of Sb, Bi and compounds.", "properties": {"work of adhesion": {"bar": "missed, with an error in a change of 1.30 J/m² where at most 0.45 was allowed, on 4 independent changes where 8 were needed", "least_change_taken_as_resolved": "1.5 J/m²"}}}, "caution": "Some of these results are doubtful; see the notes after them.", "work_of_adhesion_J_per_m2": 1.68, "work_to_part_J_per_m2": 1.96, "work_to_part_before_sides_relax_J_per_m2": 2.19, "work_to_part_by_PET_MAD_J_per_m2": 1.66, "given_back_as_sides_relax_J_per_m2": {"film": 0.14, "ceramic": 0.09}, "contact_angle_degrees": 0, "metal_surface_energy_J_per_m2": 0.84, "ceramic_surface_energy_mean_of_both_faces_J_per_m2": 2.54, "first_layer_above_highest_ceramic_atom_angstrom": 2.46, "first_layer_to_nearest_ceramic_atom": {"La–Ti": {"least_angstrom": 2.86, "mean_angstrom": 3.07, "film_atoms": 9, "film_atoms_near_the_least": 8, "near_means_within_angstrom": 0.35}, "La–N": {"least_angstrom": 2.66, "mean_angstrom": 3.14, "film_atoms": 9, "film_atoms_near_the_least": 6, "near_means_within_angstrom": 0.35}}, "in_the_top_angstrom_of_a_cell_of_the_bare_face": "2 N and 4 Ti", "area_angstrom2": 128.4, "film_principal_strains": [0.059, -0.0152], "angle_as_laid_between_film_shortest_in_plane_bond_and_face_shortest_repeat_degrees": 0.0, "k_mesh": [3, 3, 1], "crystals": ["Ti₂N is indexed in P42/mnm, with a = 4.925 Å, c = 3.019 Å, as DFT relaxed it. It started from the Crystallography Open Database's entry 1100031, which PET-MAD relaxed first."], "structure_relaxed_by_PET_MAD": {"cell_angstrom": [[11.553, 0.0, 0.0], [3.155, 11.114, 0.0], [0.0, 0.0, 28.635]], "elements": ["Ti", "Ti", "Ti", "Ti", "Ti", "Ti", "Ti", "Ti", "Ti", "Ti", "Ti", "Ti", "N", "N", "N", "N", "Ti", "Ti", "Ti", "Ti", "N", "N", "N", "N", "Ti", "Ti", "Ti", "Ti", "N", "N", "N", "N", "Ti", "Ti", "Ti", "Ti", "Ti", "Ti", "Ti", "Ti", "Ti", "Ti", "Ti", "Ti", "N", "N", "N", "N", "Ti", "Ti", "Ti", "Ti", "Ti", "Ti", "Ti", "Ti", "Ti", "Ti", "Ti", "Ti", "N", "N", "N", "N", "Ti", "Ti", "Ti", "Ti", "N", "N", "N", "N", "Ti", "Ti", "Ti", "Ti", "Ti", "Ti", "Ti", "Ti", "Ti", "Ti", "Ti", "Ti", "N", "N", "N", "N", "Ti", "Ti", "Ti", "Ti", "N", "N", "N", "N", "La", "La", "La", "La", "La", "La", "La", "La", "La", "La", "La", "La", "La", "La", "La", "La", "La", "La", "La", "La", "La", "La", "La", "La", "La", "La", "La", "La", "La", "La", "La", "La", "La", "La", "La", "La"], "positions_angstrom": [[2.951, 2.21, 5.558], [4.528, 7.767, 5.558], [8.727, 2.21, 5.558], [10.305, 7.767, 5.558], [5.873, 2.614, 5.78], [7.45, 8.171, 5.78], [11.649, 2.614, 5.78], [13.227, 8.171, 5.78], [4.093, 4.924, 5.756], [5.67, 10.481, 5.756], [9.869, 4.924, 5.756], [11.447, 10.481, 5.756], [1.325, 1.003, 5.5], [2.902, 6.56, 5.5], [7.102, 1.003, 5.5], [8.679, 6.56, 5.5], [7.042, 5.348, 5.914], [8.619, 10.905, 5.914], [12.818, 5.348, 5.914], [14.396, 10.905, 5.914], [4.2, 3.179, 6.795], [5.777, 8.736, 6.795], [9.976, 3.179, 6.795], [11.553, 8.736, 6.795], [1.386, 1.049, 7.736], [2.963, 6.606, 7.736], [7.162, 1.049, 7.736], [8.739, 6.606, 7.736], [7.071, 5.35, 7.95], [8.649, 10.907, 7.95], [12.848, 5.35, 7.95], [14.425, 10.907, 7.95], [4.272, 1.461, 7.94], [5.849, 7.018, 7.94], [10.048, 1.461, 7.94], [11.625, 7.018, 7.94], [2.548, 3.717, 7.915], [4.126, 9.274, 7.915], [8.325, 3.717, 7.915], [9.902, 9.274, 7.915], [5.421, 4.132, 8.15], [6.998, 9.689, 8.15], [11.197, 4.132, 8.15], [12.775, 9.689, 8.15], [2.622, 1.981, 9.091], [4.199, 7.538, 9.091], [8.398, 1.981, 9.091], [9.975, 7.538, 9.091], [7.224, 5.346, 10.052], [8.785, 10.934, 9.994], [13.0, 5.345, 10.008], [14.57, 10.901, 9.995], [2.762, 0.362, 10.36], [4.346, 5.913, 10.42], [8.525, 0.36, 10.368], [10.122, 5.922, 10.422], [0.902, 2.49, 10.137], [2.491, 8.05, 10.14], [6.682, 2.519, 10.158], [8.282, 8.034, 10.175], [5.514, 4.198, 10.308], [7.101, 9.744, 10.19], [11.289, 4.195, 10.236], [12.862, 9.75, 10.216], [3.766, 3.076, 10.44], [5.368, 8.604, 10.381], [9.545, 3.067, 10.432], [11.124, 8.623, 10.405], [0.907, 0.884, 11.352], [2.482, 6.462, 11.373], [6.663, 0.935, 11.361], [8.282, 6.441, 11.441], [5.594, 4.121, 12.417], [7.22, 9.68, 12.159], [11.433, 4.117, 12.259], [12.995, 9.679, 12.222], [2.844, 4.847, 12.58], [4.522, 10.36, 12.471], [8.735, 4.821, 12.652], [10.17, 10.384, 12.456], [4.878, 1.325, 12.374], [6.483, 6.883, 12.41], [10.672, 1.255, 12.334], [12.254, 6.925, 12.299], [3.818, 3.068, 12.611], [5.5, 8.621, 12.54], [9.717, 3.035, 12.606], [11.236, 8.658, 12.604], [2.101, 1.965, 12.664], [3.73, 7.615, 12.645], [7.965, 1.988, 12.65], [9.52, 7.575, 12.76], [4.71, 5.862, 12.707], [3.17, 0.256, 12.662], [10.562, 5.841, 12.702], [8.911, 0.243, 12.625], [11.602, 9.985, 15.034], [15.047, 10.194, 15.226], [13.951, 13.828, 15.139], [14.959, 16.827, 15.137], [19.069, 10.001, 14.957], [18.29, 13.962, 15.308], [18.966, 17.04, 15.356], [9.81, 13.499, 15.418], [22.573, 17.014, 15.551], [9.759, 8.028, 17.572], [13.617, 8.206, 17.736], [12.804, 11.43, 17.815], [12.563, 15.324, 17.761], [17.509, 8.324, 17.739], [16.653, 11.447, 17.774], [16.293, 15.485, 17.869], [20.552, 11.498, 17.851], [20.25, 15.571, 18.028], [11.179, 9.834, 20.52], [15.03, 9.834, 20.52], [14.798, 13.539, 20.52], [14.566, 17.244, 20.52], [18.881, 9.834, 20.52], [18.649, 13.539, 20.52], [18.417, 17.244, 20.52], [10.947, 13.539, 20.52], [22.268, 17.244, 20.52], [9.37, 7.982, 23.135], [13.221, 7.982, 23.135], [12.989, 11.687, 23.135], [12.757, 15.391, 23.135], [17.072, 7.982, 23.135], [16.84, 11.687, 23.135], [16.608, 15.391, 23.135], [20.69, 11.687, 23.135], [20.458, 15.391, 23.135]]}, "structure_relaxed_by_DFT": {"cell_angstrom": [[11.553, 0.0, 0.0], [3.155, 11.114, 0.0], [0.0, 0.0, 28.635]], "elements": ["Ti", "Ti", "Ti", "Ti", "Ti", "Ti", "Ti", "Ti", "Ti", "Ti", "Ti", "Ti", "N", "N", "N", "N", "Ti", "Ti", "Ti", "Ti", "N", "N", "N", "N", "Ti", "Ti", "Ti", "Ti", "N", "N", "N", "N", "Ti", "Ti", "Ti", "Ti", "Ti", "Ti", "Ti", "Ti", "Ti", "Ti", "Ti", "Ti", "N", "N", "N", "N", "Ti", "Ti", "Ti", "Ti", "Ti", "Ti", "Ti", "Ti", "Ti", "Ti", "Ti", "Ti", "N", "N", "N", "N", "Ti", "Ti", "Ti", "Ti", "N", "N", "N", "N", "Ti", "Ti", "Ti", "Ti", "Ti", "Ti", "Ti", "Ti", "Ti", "Ti", "Ti", "Ti", "N", "N", "N", "N", "Ti", "Ti", "Ti", "Ti", "N", "N", "N", "N", "La", "La", "La", "La", "La", "La", "La", "La", "La", "La", "La", "La", "La", "La", "La", "La", "La", "La", "La", "La", "La", "La", "La", "La", "La", "La", "La", "La", "La", "La", "La", "La", "La", "La", "La", "La"], "positions_angstrom": [[2.951, 2.21, 5.558], [4.528, 7.767, 5.558], [8.727, 2.21, 5.558], [10.305, 7.767, 5.558], [5.873, 2.614, 5.78], [7.45, 8.171, 5.78], [11.649, 2.614, 5.78], [13.227, 8.171, 5.78], [4.093, 4.924, 5.756], [5.67, 10.481, 5.756], [9.869, 4.924, 5.756], [11.447, 10.481, 5.756], [1.325, 1.003, 5.5], [2.902, 6.56, 5.5], [7.102, 1.003, 5.5], [8.679, 6.56, 5.5], [7.042, 5.348, 5.914], [8.619, 10.905, 5.914], [12.818, 5.348, 5.914], [14.396, 10.905, 5.914], [4.2, 3.179, 6.795], [5.777, 8.736, 6.795], [9.976, 3.179, 6.795], [11.553, 8.736, 6.795], [1.386, 1.049, 7.736], [2.963, 6.606, 7.736], [7.162, 1.049, 7.736], [8.739, 6.606, 7.736], [7.071, 5.35, 7.95], [8.649, 10.907, 7.95], [12.848, 5.35, 7.95], [14.425, 10.907, 7.95], [4.272, 1.461, 7.94], [5.849, 7.018, 7.94], [10.048, 1.461, 7.94], [11.625, 7.018, 7.94], [2.548, 3.717, 7.915], [4.126, 9.274, 7.915], [8.325, 3.717, 7.915], [9.902, 9.274, 7.915], [5.421, 4.132, 8.15], [6.998, 9.689, 8.15], [11.197, 4.132, 8.15], [12.775, 9.689, 8.15], [2.622, 1.981, 9.091], [4.199, 7.538, 9.091], [8.398, 1.981, 9.091], [9.975, 7.538, 9.091], [7.211, 5.348, 10.047], [8.776, 10.947, 9.999], [12.993, 5.348, 10.011], [14.558, 10.912, 10.001], [2.742, 0.328, 10.329], [4.311, 5.884, 10.378], [8.502, 0.324, 10.32], [10.093, 5.885, 10.379], [0.917, 2.482, 10.14], [2.493, 8.036, 10.149], [6.687, 2.51, 10.152], [8.283, 8.019, 10.166], [5.508, 4.192, 10.288], [7.099, 9.735, 10.178], [11.292, 4.182, 10.224], [12.865, 9.737, 10.21], [3.791, 3.036, 10.423], [5.386, 8.578, 10.367], [9.572, 3.028, 10.409], [11.151, 8.578, 10.393], [0.939, 0.87, 11.356], [2.511, 6.439, 11.382], [6.692, 0.931, 11.362], [8.301, 6.42, 11.425], [5.584, 4.112, 12.394], [7.223, 9.646, 12.147], [11.431, 4.088, 12.246], [12.987, 9.65, 12.226], [2.842, 4.798, 12.577], [4.493, 10.343, 12.504], [8.746, 4.782, 12.64], [10.17, 10.348, 12.424], [4.904, 1.279, 12.403], [6.5, 6.87, 12.404], [10.682, 1.228, 12.333], [12.273, 6.894, 12.319], [3.836, 3.021, 12.579], [5.498, 8.6, 12.528], [9.734, 3.004, 12.598], [11.229, 8.621, 12.58], [2.116, 1.917, 12.692], [3.744, 7.59, 12.636], [7.979, 1.954, 12.634], [9.514, 7.529, 12.744], [4.713, 5.845, 12.697], [3.183, 0.216, 12.68], [10.561, 5.814, 12.696], [8.902, 0.201, 12.634], [11.414, 9.934, 14.98], [14.72, 9.913, 15.284], [14.172, 13.698, 15.089], [14.92, 16.838, 15.126], [18.804, 9.963, 14.987], [18.446, 14.022, 15.239], [18.844, 17.087, 15.304], [9.983, 13.522, 15.376], [22.539, 17.224, 15.488], [9.544, 8.011, 17.735], [13.337, 8.002, 17.964], [12.867, 11.642, 17.965], [12.647, 15.391, 17.858], [17.204, 8.069, 17.893], [16.695, 11.684, 17.826], [16.472, 15.431, 18.038], [20.53, 11.757, 17.987], [20.35, 15.45, 18.121], [11.133, 9.848, 20.392], [14.984, 9.848, 20.392], [14.752, 13.553, 20.392], [14.52, 17.258, 20.392], [18.835, 9.848, 20.392], [18.603, 13.553, 20.392], [18.37, 17.258, 20.392], [10.901, 13.553, 20.392], [22.221, 17.258, 20.392], [9.323, 7.996, 23.008], [13.174, 7.996, 23.008], [12.942, 11.701, 23.008], [12.71, 15.405, 23.008], [17.025, 7.996, 23.008], [16.793, 11.701, 23.008], [16.561, 15.405, 23.008], [20.644, 11.701, 23.008], [20.412, 15.405, 23.008]]}, "work_of_adhesion_is_capped": "The calculated work to part is larger than the metal's own work of cohesion, so the work of adhesion is the latter. The work to part is the interface's, and a margin of under about 0.1 J/m² doesn't settle which would break first.", "notes_on_the_results": {"warnings": ["The first layer's atoms have moved sideways against one another by 0.5 Å in rms, so that layer has turned or rearranged under the rest of the film, and the results are for that structure. In PET-MAD this placing takes 1.66 J/m² to part, against a median of 1.64 for all 16."]}, "run_times": ["search of a film's placings with PET-MAD (132 atoms): 82 s on 16 vCPUs (AMD EPYC).", "r²SCAN+rVV10 relaxation of a slab, 5 runs (36 to 132 atoms): 122 to 1,504 s each on 16 vCPUs (AMD EPYC)."]}